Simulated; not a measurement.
{"title": "Selective deposition: Hf(NO₃)₄ [tetrakis(nitrato)hafnium] on a layer of the inhibitor SiMe₂(NMe₂)₂ [bis(dimethylamino)dimethylsilane] on bare W(110)", "layer": {"each_molecule_binds_by": "SiMe₂(NMe₂)₂ → SiC₄H₁₂N* + C₂H₆N*", "molecules_in_the_full_cell": 2, "molecules_per_nm2": 1.3, "note": "The layer is taken as given here, whether or not it would form and last at a process's temperature."}, "notation": "A star marks what is bound to the surface, and an inhibitor's group is written as its formula in square brackets.", "series": [{"series": "Selective deposition: Hf(NO₃)₄ [tetrakis(nitrato)hafnium] on a layer of SiMe₂(NMe₂)₂ [bis(dimethylamino)dimethylsilane] on each surface", "what_changes": "the surface"}, {"series": "Selective deposition: each precursor on a layer of SiMe₂(NMe₂)₂ [bis(dimethylamino)dimethylsilane] on bare W(110)", "what_changes": "the precursor"}, {"series": "Selective deposition: Hf(NO₃)₄ [tetrakis(nitrato)hafnium] on a layer of each inhibitor on bare W(110)", "what_changes": "the inhibitor"}], "method": {"slab": "The slab was cut from the bulk crystal, with 4 atomic layers. The lowest 2 are held at the bulk's places. Its pattern was then repeated in a wider cell. Learned potentials proposed the layer's packing. For this record DFT relaxed all but the 42 held atoms of the slab's 138 (W₈₄Si₂C₁₂H₃₆N₄), in a periodic cell of 12.94 by 12.94 Å at 118° (1.48 nm²) that is 30 Å high. Those atoms and that height are the full layer's.", "dft": "Plane-wave PAW DFT, with a cutoff of 540 eV (around which the plane waves fade out), a 2×2 mesh of k-points shifted from Γ by 0.5 and 0.5 of a step, Gaussian smearing of 0.2 eV and a dipole correction. Each gas is one molecule in a box, at the same cutoff. Structures were converged on r²SCAN+rVV10's own forces, to 0.05 eV/Å, or at worst 0.1, unless a doubt says otherwise, by our optimiser, in which a learned potential only chooses the next point. Each energy is then a single point with a search for lower electronic states, magnetic ones included. The values in optB88-vdW and rev-vdW-DF2 are such single points on r²SCAN+rVV10's structures, and not those methods' own minima or saddles.", "search": "The structures were proposed by the potential PET-MAD (PET-MAD-S 1.6, learned from r²SCAN without spin), with D3(BJ) added. For binding, the whole precursor was dropped on the layer from up to 32 starts, and the lowest were briefly annealed with the layer. A reaction's own start counts as bound too, unless the potential's way in to it has a hump that would hinder it. A lower start behind such a hump is noted, or listed as a reaction if it binds by over 1.8 eV. Each search's energies count from the lowest, in DFT, of a few forms of the layer alone, among them any lower one that it had itself made. These reactions were searched, unless a note says otherwise: the sort that is fastest on the clean face and up to two others, at the roomiest places that the layer leaves, and the likeliest of a few sorts of attack on the inhibitor. For each, the precursor was lowered into the layer from up to 32 starts, held with its bonds half made, and annealed. The lowest structures were climbed to saddles, or scanned along those bonds. Where the top was low, the precursor was also drawn back out by stages, to look for a higher point on its way in. DFT then converged the best path's top and its products, but didn't follow the path between them. A saddle has a negative curvature in DFT along the reacting bonds, and may have soft unstable motions besides. Where none was reached, the top is a structure that springs held, without the springs' energy, which can lie above or below the true saddle. Where the way in has a top too, the values are for the one whose free energy at 500 K is estimated to be higher, and each rate takes whichever is higher by its own method and temperature. A second learned potential also annealed some of the best structures, and its structure is used where DFT found that clearly lower. A lower pose or path, or another reaction altogether, may exist.", "states": "All of these are r²SCAN+rVV10's, unless a key names another method. An atom's number is its place in the cell, and a bonded neighbour is any atom within about 1.3 times the sum of the covalent radii, which at a saddle can be a mere contact. Energies count from the surface before the step, with any arriving gas far away. Atoms' moments are Hirshfeld's. The dipole is the whole cell's, and is positive where its positive end is on top. The room above a site is the mean distance to the inhibitors' nearest heavy atom from points 1.5, 3 and 4.5 Å above it, each counted up to 6 Å. Positions are those of the precursor and the atoms that hold it, with the vacuum along +z.", "rates": "Rates are by transition-state theory, from each named method's energies on r²SCAN+rVV10's structures, with a value for each temperature. The spread is the range of the methods' logarithms. rev-vdW-DF2 and optB88-vdW are close kin, so their agreement shows little. Gases are ideal, with their translation, rigid rotation, symmetry number and spin. Estimated vibrations come from a rule of ours, which turns a gas's rigid motions into soft vibrations and is fitted to calculated ones, so their prefactors are only typical ones. On 919 calculated states, most of them outside that fit, it misses the free energy's thermal part by 12% on average (about 13-fold in a rate at 280 °C), and by far more with bulky ligands, so it's shifted to match a like calculated state where there is one. For a bulky precursor that is bonded or reacting on an insulator's layer, that shift instead comes from fits of ours to how tightly its structure is held, made on about 4,000 calculated states. With each face left out in turn, they miss those states' thermal part by 5% on average (about threefold in a rate at 250 °C). They're less sure in the most crowded states, and at a top that is no saddle. On a conductor's layer the same fits are used, and are less sure, since they were made on insulators. They're corrected there by half of their mean miss on the clean face, for that precursor or else for others. Every site is taken to cover 0.2 nm², to match the calculated one, to ignore its neighbours and to trap each molecule that strikes it while it's empty. Desorption follows from that by detailed balance. “At once” marks a constant over kT/h, about 10¹³ s⁻¹, where this theory fails and no spread is given. A reaction's rate is how fast an unreacted site is converted for good, if that were its only reaction. A product can fall back until its by-product leaves, or until a further step uses it up, which is assumed to take a second. Only the time that a site spends unreacted is counted, so a rate can exceed that step's. A reaction with no barrier, whose product lies below the bound molecule, is taken straight from the gas, with no wait as that molecule, so its rate is an upper limit. The rate includes the wait for a molecule, so it can't exceed the collisions, and methods that all reach that limit may still differ on the barrier. Tunnelling, other conformers and a weakly bound molecule's free gliding are left out, so the spread isn't the whole error. These are single steps on an ideal face, and not rates of growth."}, "known_errors": ["This method's transition states missed our check against measurements: r²SCAN+rVV10 put 18 of 19, mostly of small molecules on silicon and metals, lower against the gas than experiments do, and was off by 0.38 eV on average (76% of their mean size, or 3.7 decades in a rate at 250 °C), and rev-vdW-DF2 by 0.30 eV (59%). A second check judged r²SCAN+rVV10's mean errors by pass marks that we fixed beforehand. Its measurements are mostly of small molecules, and its desorptions mostly of weakly bound ones, near 200 K. The 55 free-energy barriers to desorption from metals were 22% off, mostly too high, which passes, but is no better than guessing one value for all (rev-vdW-DF2 was 30% off, mostly too low, and misses). Without Au and Ag r²SCAN+rVV10's error is 32%, which would miss. The 31 on bare oxides and graphite were 18% off, which passes (rev-vdW-DF2 was 29% off, and misses). The 20 prefactors of desorption were 1.5 decades off, mostly too high, which only just passes, but is no better than guessing one value for all. The 16 free-energy barriers to a first reaction on metals were 26% off, mostly too low, which misses (rev-vdW-DF2 was 26% off, mostly too low, and misses). The 14 free-energy barriers to a layer's decomposition on metals were 51% off, mostly too high, which misses, and is no better than guessing one value for all (rev-vdW-DF2 was 50% off, and misses). The worst was four times too high, in a perfect layer that left its fragments no free site, and 3 more layers gave no value. The 10 chances that a precursor reacts at a collision were 4.2 decades off, too high in 8, which misses, and is no better than guessing one value for all (rev-vdW-DF2 was 4.0 decades off, too high in 8, and misses). About half of those references are our estimates from the dose that saturates a face, whereas the calculation is for its best site. The 12 chances that H₂ or CH₄ reacts at a collision with a metal were 1.6 decades off, too high in 12, which passes (rev-vdW-DF2 was 1.0 decades off, too high in 10, and passes). The 43 full layers' densities were 27% off, which misses. On metals the outcome was right for 42 of 43 molecules that react on heating, and 18 of 27 that leave whole, which misses. Another 5 of its slowest cases hadn't ended. No rate was checked for a precursor of Mo, Ru or Hf, on a native oxide, or for any precursor on a layer.", "The layer is one packing in a small periodic cell, on an ideal slab, and a missing molecule repeats in every cell. A real layer has a range of gaps, and boundaries and dirt, and can spread aside to make room. A co-reactant can also change it, as by hydrolysing a silane's remaining ligands. So these numbers don't say whether a real film grows. No barrier in a layer has been checked against a measurement.", "Forty cases on layers were searched again, from another seed and with twice the effort. In r²SCAN+rVV10, 76 bound states moved by 0.06 eV on average (5% of the binding), and three were lower by 0.2 to 0.9 eV. 126 reactions' tops moved by 0.15 eV (13% of their mean distance from the gas's level): 12 were lower by 0.2 to 1.3 eV, and 14 higher by 0.2 to 1.0. So the fastest rate at 250 °C moved over a hundredfold on 17 of 75 faces. Both searches share their potentials and their rules for sites, and can miss the same path.", "Outside the rates, energies are electronic ones, extrapolated to no smearing, with no zero-point, thermal or entropy terms and no spin–orbit coupling. They hold for this slab and coverage, and the slab's size wasn't varied for this case.", "These are calculated steps on ideal slabs, and no forecast of whether or where a film grows, even where the methods agree. A rule that we built on such steps called 22 of 50 published cases of selective deposition rightly (44%), where always saying “no selectivity” gets 25."], "on_the_full_layer": {"the_layer_alone": {"room_above_the_roomiest_site_Å": 2.9, "work_function_eV": 3.09, "dipole_e_Å": 1.61}, "binding": {"doubts": ["Some of these results are doubtful; see the notes after them."], "value": {"quantity": "adsorption energy of the whole precursor, which is negative where it binds", "eV": {"r²SCAN+rVV10": -0.96, "optB88-vdW": -1.14, "rev-vdW-DF2": -0.88}, "agreement": "The slab's 3 methods with dispersion agree on the sign, and span 0.26 eV, or 27% of r²SCAN+rVV10's value."}, "held_by": "the charge that it has traded with the surface, with no bond or hydrogen bond, going by distances", "shortest_distances_Å": {"its O to an inhibitor's H": 2.48}, "height_of_its_Hf_above_the_undisturbed_layer's_highest_heavy_atom_Å": 3.0, "bader_charge_of_the_bound_molecule_e": -0.53, "notes_on_the_results": {"doubts": ["The bound precursor is partly or wholly an ion, with no bond to the face or the layer. Such ions repel, so this binding holds only for about one to a cell, and doesn't show that they would fill the sites. No hybrid checked that transfer of charge, which semilocal functionals tend to overstate."]}}, "reactions": [{"sort": "scission of its N–O bond", "equation": "Hf(NO₃)₄ → HfN₄O₁₂*, with its ring open, where the product has changes beyond this equation (1 O parted from the Hf and 2 more N–O bonds parted)", "outcome": "DFT converged a saddle, which in the learned potential leads from the whole precursor to the products. On the way in between the inhibitors, the potential found no hump that lay above both its own top of the reaction and a level 1.1 eV under the gas. That top lies below the bound precursor, so no barrier from there was found.", "doubts": ["Some of these results are doubtful; see the notes after them."], "values": [{"quantity": "energy of the saddle, from the layer and the gas apart", "eV": {"r²SCAN+rVV10": -2.81, "optB88-vdW": -2.85, "rev-vdW-DF2": -2.51}, "agreement": "The slab's 3 methods with dispersion agree on the sign, and span 0.34 eV, or 12% of r²SCAN+rVV10's value."}, {"quantity": "reaction energy with all the products on the surface, from the layer and the gas apart", "eV": {"r²SCAN+rVV10": -10.3, "optB88-vdW": -9.98, "rev-vdW-DF2": -9.56}, "agreement": "The slab's 3 methods with dispersion agree on the sign, and span 0.74 eV, or 7% of r²SCAN+rVV10's value."}], "states": [{"state": "the reaction's top", "energy_eV": -2.81, "lengths_Å": {"N153–O155": 1.61, "N153–W78": 2.36, "O155–W79": 2.09}, "height_of_its_Hf_above_the_undisturbed_layer's_highest_heavy_atom_Å": 1.6, "bonded_neighbours_Å": {"W78": "N131 2.31, N153 2.36, 10 W at 2.64 to 3.35", "W79": "O155 2.09, O154 2.17, 10 W at 2.71 to 3.35", "N153": "O152 1.31, O154 1.47, O155 1.61, W78 2.36", "O155": "N153 1.61, W74 2.09, W79 2.09"}, "bader_charges_e": {"W78": 0.36, "W79": 0.47, "N153": 0.31, "O155": -0.82}, "moments_muB": {"cell": 0.43, "W78": 0.0, "W79": 0.0, "N153": 0.0, "O155": 0.0}, "work_function_eV": 4.16, "dipole_e_Å": 0.73}, {"state": "the products on the surface", "energy_eV": -10.3, "lengths_Å": {"N153–O155": 3.28, "N153–W78": 1.96, "O155–W79": 2.03}, "height_of_its_Hf_above_the_undisturbed_layer's_highest_heavy_atom_Å": 2.0, "bonded_neighbours_Å": {"W78": "N153 1.96, N131 2.28, O154 2.10, 10 W at 2.66 to 3.33", "W79": "O155 2.03, O154 2.03, 10 W at 2.66 to 3.18", "N153": "W78 1.96, W77 1.96, W74 1.99", "O155": "W79 2.03, W70 2.04, W74 2.11"}, "bader_charges_e": {"W78": 1.03, "W79": 0.72, "N153": -1.29, "O155": -1.16}, "work_function_eV": 5.29, "dipole_e_Å": -0.19}], "positions_Å": {"the reaction's top": "W74 -5.58 5.95 12.74; W78 -2.93 7.10 12.87; W79 -5.84 8.76 12.71; W83 -3.30 9.91 12.64; Hf139 -4.64 7.77 17.89; O140 -3.62 9.40 18.83; N141 -4.57 10.28 18.61; O142 -4.56 11.38 19.07; O143 -5.50 9.80 17.86; O144 -4.47 5.58 18.06; N145 -3.23 5.62 18.43; O146 -2.54 4.66 18.59; O147 -2.82 6.85 18.59; O148 -5.90 7.60 19.65; N149 -6.97 7.30 18.98; O150 -8.05 7.12 19.46; O151 -6.73 7.23 17.69; O152 -4.17 7.73 15.97; N153 -4.28 7.83 14.67; O154 -4.47 9.25 14.32; O155 -5.76 7.37 14.26"}, "notes_on_the_results": {"doubts": ["Its product has a HfN₃O₁₀ with no bond to the face or the layer. Whether that would stay wasn't calculated.", "Bonds that the equation doesn't show have changed in the products on the surface (O152–N153 and N153–O154 parted), and its energy includes that."]}}, {"sort": "the reaction of a pose as DFT relaxed it", "equation": "Hf(NO₃)₄ → its products* (N–O parted)", "outcome": "A pose that the learned potential had reached from the gas, with springs keeping the precursor whole, reacted as DFT relaxed it. No barrier before that pose was searched for.", "values": [{"quantity": "reaction energy with all the products on the surface, from the layer and the gas apart", "eV": {"r²SCAN+rVV10": -5.85, "optB88-vdW": -5.71, "rev-vdW-DF2": -5.36}, "agreement": "The slab's 3 methods with dispersion agree on the sign, and span 0.49 eV, or 8% of r²SCAN+rVV10's value."}], "states": [{"state": "the products on the surface", "energy_eV": -5.85, "height_of_its_Hf_above_the_undisturbed_layer's_highest_heavy_atom_Å": 1.5, "bonded_neighbours_Å": {"Hf139": "O152 1.93, O140 2.16, O147 2.16, O151 2.18, O143 2.21, O148 2.21, O144 2.22, N141 2.62, N149 2.63, N145 2.63"}, "bader_charges_e": {"Hf139": 2.63}, "work_function_eV": 4.08, "dipole_e_Å": 0.79}]}], "not_searched": ["No further reaction was searched, since in the learned potential the precursor reacts freely with the face itself."], "rates": {"celsius": [150, 250, 350], "gas_pressure_Pa": 10, "log10_collisions_with_a_site_per_second": [4.1, 4.0, 4.0], "the_whole_molecule": {"vibrations": "estimated", "entropy_of_adsorption_J_per_mol_K_at_250_C_and_1_bar": -188, "desorption": {"log10_prefactor_per_second_at_250_C": 17.7, "arrhenius_activation_energy_eV_at_250_C": {"r²SCAN+rVV10": 0.85, "rev-vdW-DF2": 0.76, "optB88-vdW": 1.03}, "log10_rate_constant_per_second": {"r²SCAN+rVV10": [7.5, 9.5, 10.8], "rev-vdW-DF2": [8.5, 10.3, 11.5], "optB88-vdW": [5.4, 7.7, 9.3], "spread": [3.1, 2.6, 2.2]}}, "log10_share_of_sites_taken_if_it_did_not_react": {"r²SCAN+rVV10": [-3.4, -5.4, -6.8], "rev-vdW-DF2": [-4.4, -6.2, -7.4], "optB88-vdW": [-1.3, -3.7, -5.3], "spread": [3.1, 2.5, 2.1]}}, "reactions": [{"equation": "Hf(NO₃)₄ → HfN₄O₁₂*, with its ring open, where the product has changes beyond this equation (1 O parted from the Hf and 2 more N–O bonds parted)", "vibrations": "estimated", "over_its_transition_state_from_the_bound_molecule": {"log10_rate_constant_per_second": {"r²SCAN+rVV10": ["at once", "at once", "at once"], "rev-vdW-DF2": ["at once", "at once", "at once"], "optB88-vdW": ["at once", "at once", "at once"]}}, "log10_reverse_rate_constant_per_second": {"r²SCAN+rVV10": [-77.4, -60.4, -48.8], "rev-vdW-DF2": [-72.1, -56.1, -45.2], "optB88-vdW": [-73.1, -56.9, -45.9], "spread": [5.3, 4.3, 3.6]}, "log10_chance_that_a_colliding_molecule_reacts_before_it_leaves": {"r²SCAN+rVV10": [0.0, 0.0, 0.0], "rev-vdW-DF2": [0.0, 0.0, 0.0], "optB88-vdW": [0.0, 0.0, 0.0], "spread": [0.0, 0.0, 0.0]}, "log10_rate_per_site_per_second_if_it_were_the_only_reaction": {"r²SCAN+rVV10": [4.1, 4.0, 4.0], "rev-vdW-DF2": [4.1, 4.0, 4.0], "optB88-vdW": [4.1, 4.0, 4.0], "spread": [0.0, 0.0, 0.0]}}, {"equation": "Hf(NO₃)₄ → its products* (N–O parted)", "note": "No barrier was found on the path to its product, so its rate is an upper limit.", "vibrations": "estimated", "log10_rate_per_site_per_second_if_it_were_the_only_reaction": {"r²SCAN+rVV10": [4.1, 4.0, 4.0], "rev-vdW-DF2": [4.1, 4.0, 4.0], "optB88-vdW": [4.1, 4.0, 4.0], "spread": [0.0, 0.0, 0.0]}}]}}, "on_the_layer_with_one_molecule_missing": {"the_layer_alone": {"room_above_the_roomiest_site_Å": 4.9, "work_function_eV": 3.68, "dipole_e_Å": 1.12}, "binding": {"notes_on_the_results": {"doubts": ["No sound bound state of the whole precursor was found, but a pose reacted as DFT relaxed it."]}}, "reactions": [{"sort": "scission of its N–O bond", "equation": "Hf(NO₃)₄ → HfN₄O₁₂*, with its ring open, where the product has changes beyond this equation (1 O parted from the Hf and 5 more N–O bonds parted)", "outcome": "No barrier to the change of bonds was calculated, since in the learned potential this path's top lay over 0.4 eV under the gas, and the precursor didn't stay whole at its start.", "doubts": ["Some of these results are doubtful; see the notes after them."], "values": [{"quantity": "reaction energy with all the products on the surface, from the layer and the gas apart", "eV": {"r²SCAN+rVV10": -19.16, "optB88-vdW": -18.12, "rev-vdW-DF2": -17.5}, "agreement": "The slab's 3 methods with dispersion agree on the sign, and span 1.66 eV, or 9% of r²SCAN+rVV10's value."}], "states": [{"state": "the products on the surface", "energy_eV": -19.16, "lengths_Å": {"N114–O113": 5.05, "N114–W66": 3.86, "O113–W71": 3.31}, "height_of_its_Hf_above_the_undisturbed_layer's_highest_heavy_atom_Å": -0.8, "bonded_neighbours_Å": {"W66": "O116 2.02, O113 2.08, 10 W at 2.68 to 3.34", "W71": "Si85 2.58, 10 W at 2.64 to 3.18", "O113": "W67 2.03, W66 2.08, Hf112 2.12", "N114": "O115 1.39, W64 2.01, W65 2.03, W82 2.20"}, "bader_charges_e": {"W66": 0.66, "W71": 0.04, "O113": -1.23, "N114": -0.77}, "moments_muB": {"cell": 2.88, "W66": 0.0, "W71": 0.0, "O113": 0.0, "N114": 0.0}, "work_function_eV": 4.54, "dipole_e_Å": 0.42}], "positions_Å": {"the products on the surface": "W64 2.32 3.89 12.72; W65 2.16 6.64 12.66; W66 -0.52 8.30 12.78; W67 -0.72 10.96 12.69; W68 -0.96 13.69 12.63; W71 1.99 9.30 12.60; W74 -5.61 5.90 12.71; W78 -3.06 6.99 12.75; W79 -5.81 8.66 12.67; W81 -6.20 14.13 12.66; W82 -0.38 5.47 12.86; W83 -3.47 9.88 12.80; W84 -3.56 12.55 12.70; Hf112 -2.19 10.89 15.39; O113 -0.83 9.70 14.28; N114 1.51 5.24 13.97; O115 0.33 5.19 14.71; O116 -1.51 6.99 13.96; O117 -3.63 11.97 16.30; N118 -4.68 12.45 16.77; O119 -4.55 13.92 13.86; O120 -1.66 12.43 14.08; O121 -3.47 9.59 14.65; N122 -1.59 6.44 16.62; O123 -4.75 7.37 13.85; O124 -0.62 6.88 17.03; O125 -0.71 11.36 17.01; N126 -1.01 10.31 17.71; O127 -0.47 10.04 18.74; O128 -1.93 9.59 17.17"}, "notes_on_the_results": {"doubts": ["Its product has a NO with no bond to the face or the layer. Whether that would stay wasn't calculated.", "Bonds that the equation doesn't show have changed in the products on the surface (N114–O116, N118–O119, N118–O120, O121–N122 and N122–O123 parted), and its energy includes that."]}}, {"sort": "the reaction of a pose as DFT relaxed it", "equation": "Hf(NO₃)₄ → its products* (N–O parted and O–N parted)", "outcome": "A pose that the learned potential had reached from the gas, with springs keeping the precursor whole, reacted as DFT relaxed it. No barrier before that pose was searched for.", "doubts": ["Some of these results are doubtful; see the notes after them."], "values": [{"quantity": "reaction energy with all the products on the surface, from the layer and the gas apart", "eV": {"r²SCAN+rVV10": -13.02, "optB88-vdW": -12.53, "rev-vdW-DF2": -12.02}, "agreement": "The slab's 3 methods with dispersion agree on the sign, and span 1.00 eV, or 8% of r²SCAN+rVV10's value."}], "states": [{"state": "the products on the surface", "energy_eV": -13.02, "height_of_its_Hf_above_the_undisturbed_layer's_highest_heavy_atom_Å": -0.5, "bonded_neighbours_Å": {"Hf112": "8 O at 2.20 to 2.34, N122 2.27, N126 2.67, N118 2.70, N114 2.73, W83 3.23"}, "bader_charges_e": {"Hf112": 2.68}, "work_function_eV": 4.84, "dipole_e_Å": 0.17}], "notes_on_the_results": {"doubts": ["The relaxation of the products on the surface stopped short, with a largest force of 2.61 eV/Å, so its energy is too high."]}}], "not_searched": ["No further reaction was searched, since in the learned potential the precursor reacts freely with the face itself."], "rates": {"celsius": [150, 250, 350], "gas_pressure_Pa": 10, "log10_collisions_with_a_site_per_second": [4.1, 4.0, 4.0], "reactions": [{"equation": "Hf(NO₃)₄ → HfN₄O₁₂*, with its ring open, where the product has changes beyond this equation (1 O parted from the Hf and 5 more N–O bonds parted)", "note": "No barrier was found on the path to its product, so its rate is an upper limit.", "vibrations": "estimated", "log10_chance_that_a_colliding_molecule_reacts_before_it_leaves": {"r²SCAN+rVV10": [0.0, 0.0, 0.0], "rev-vdW-DF2": [0.0, 0.0, 0.0], "optB88-vdW": [0.0, 0.0, 0.0], "spread": [0.0, 0.0, 0.0]}, "log10_rate_per_site_per_second_if_it_were_the_only_reaction": {"r²SCAN+rVV10": [4.1, 4.0, 4.0], "rev-vdW-DF2": [4.1, 4.0, 4.0], "optB88-vdW": [4.1, 4.0, 4.0], "spread": [0.0, 0.0, 0.0]}}, {"equation": "Hf(NO₃)₄ → its products* (N–O parted and O–N parted)", "note": "No barrier was found on the path to its product, so its rate is an upper limit.", "vibrations": "estimated", "log10_rate_per_site_per_second_if_it_were_the_only_reaction": {"r²SCAN+rVV10": [4.1, 4.0, 4.0], "rev-vdW-DF2": [4.1, 4.0, 4.0], "optB88-vdW": [4.1, 4.0, 4.0], "spread": [0.0, 0.0, 0.0]}}]}}, "run_times": ["annealing of the layer with the learned potential PET-MAD and D3(BJ), 2 runs (111 to 138 atoms): 245 to 352 s each on 16 vCPUs (AMD EPYC).", "search for the precursor's poses on the layer with the learned potential PET-MAD and D3(BJ), 2 runs (128 to 155 atoms): 668 to 812 s each on 16 vCPUs (AMD EPYC).", "search for the precursor's reaction in the layer with the learned potential PET-MAD and D3(BJ), 2 runs (128 to 155 atoms): 1,966 to 3,858 s each on 16 vCPUs (AMD EPYC).", "r²SCAN+rVV10 relaxation of a molecule in the DFT code, with the learned potential PET-MAD choosing the steps (17 atoms): 43 s on 16 vCPUs (AMD EPYC).", "r²SCAN+rVV10 single point of a molecule in the DFT code, with a search for lower electronic states (17 atoms): 58 s on 16 vCPUs (AMD EPYC).", "r²SCAN+rVV10 relaxation, with the learned potential PET-MAD choosing the steps, 12 runs (111 to 155 atoms): 84 to 4,796 s each on 16 vCPUs (AMD EPYC, Intel Xeon).", "anneals by molecular dynamics, and relaxations with a learned potential, and not DFT, 2 runs (155 atoms): 114 to 174 s each on one shared H100.", "r²SCAN+rVV10 single point, with a search for lower electronic states, 8 runs (111 to 155 atoms): 1,267 to 3,278 s each on 16 vCPUs (AMD EPYC, Intel Xeon).", "r²SCAN+rVV10 search for a saddle in the DFT code, with the learned potential PET-MAD choosing the steps, 2 runs (155 atoms): 431 to 1,510 s each on 16 vCPUs (AMD EPYC, Intel Xeon).", "rev-vdW-DF2 single point, with a search for lower electronic states, 5 runs (111 to 155 atoms): 494 to 1,106 s each on 16 vCPUs (AMD EPYC, Intel Xeon).", "optB88-vdW single point, with a search for lower electronic states, 5 runs (111 to 155 atoms): 516 to 1,736 s each on 16 vCPUs (AMD EPYC, Intel Xeon).", "rev-vdW-DF2 single point of a molecule in the DFT code, with a search for lower electronic states (17 atoms): 25 s on 16 vCPUs (AMD EPYC).", "optB88-vdW single point of a molecule in the DFT code, with a search for lower electronic states (17 atoms): 22 s on 16 vCPUs (AMD EPYC).", "rev-vdW-DF2 single point, with a search for lower electronic states, 3 runs (128 to 155 atoms): 422 to 1,507 s each on 32 vCPUs (Intel Xeon).", "optB88-vdW single point, with a search for lower electronic states, 3 runs (128 to 155 atoms): 523 to 2,664 s each on 32 vCPUs (AMD EPYC, Intel Xeon).", "r²SCAN+rVV10 relaxation, with the learned potential PET-MAD choosing the steps (128 atoms): 1,893 s on 32 vCPUs (AMD EPYC).", "r²SCAN+rVV10 single point, with a search for lower electronic states (128 atoms): 916 s on 32 vCPUs (AMD EPYC)."]}